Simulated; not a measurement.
{"formula": "CaMg2BiN", "space_group": "P4/mmm", "property": "relaxed structure and formation energy", "method": {"name": "r²SCAN", "program": "our DFT code", "known_error": "On compounds other than oxides and halides in our tests, it missed measured formation enthalpies by 0.06 eV per atom and volumes by 1.6% on average. Its competing phases and elements may have used one too. Put on one zero, their energies agreed within 0.13 meV per atom in nine of ten, but about one magnetic run in fifty ended in another state."}, "notes": ["A learned potential took the relaxation's first steps, and DFT finished it. No distortion of lower symmetry was looked for, except any that an order of spins or orbitals brings, so the crystal may be unstable against one.", "The values with spin–orbit coupling rest on a further run, with no atom moved. All the others leave it out. In our tests on six compounds, our DFT code and VASP differed by 0.01 eV per atom on average in the coupling's effect on the formation energy.", "The hull is built from a list of measured and predicted phases of these elements, in the same method. Most of those were relaxed by a learned potential and then loosely by DFT, which in a few left the potential's cell as it was.", "Without spin–orbit coupling, which lowers free atoms of Tl, Pb, Bi and Po, the cohesive energy is too high.", "The formation energy is relative to fcc Ca, hcp Mg, rhombohedral Bi and N₂ molecules.", "Our list of phases has no other structure of this formula, so none was compared."], "caution": "Some of these results are doubtful; see the notes after them.", "structure": {"cell": {"a": 4.439, "c": 4.856}, "sites": [["Ca", "1a", 0, 0, 0], ["Mg", "2e", 0, 0.5, 0.5], ["Bi", "1c", 0.5, 0.5, 0], ["N", "1b", 0, 0, 0.5]], "relaxed_in": "r²SCAN", "before_relaxation": {"source": "a calculated one from the Alexandria database", "space_group": "P4/mmm", "cell": {"a": 4.477, "c": 4.9}, "sites": [["Ca", "1a", 0, 0, 0], ["Mg", "2e", 0, 0.5, 0.5], ["Bi", "1c", 0.5, 0.5, 0], ["N", "1b", 0, 0, 0.5]]}}, "values": {"formation_energy_eV_per_atom": -0.809, "energy_above_hull_meV_per_atom": 102, "cohesive_energy_eV_per_atom": 3.32, "band_gap_eV": 0.0, "states_at_fermi_level_per_eV_per_atom": 0.001, "unenhanced_sommerfeld_coefficient_mJ_per_K2_per_mol_of_atoms": 0.003, "density_g_per_cm3": 5.41, "volume_Å3_per_atom": 19.14, "magnetic_order": "none", "formation_energy_with_spin_orbit_eV_per_atom": -0.795, "band_gap_with_spin_orbit_eV": 0.0, "states_at_fermi_level_with_spin_orbit_per_eV_per_atom": 0.003, "dimensions_of_bonding": 3, "is_polar": false, "nearest_neighbours_Å": {"Mg–N": 2.22, "Ca–N": 2.43, "Ca–Bi": 3.14}, "neighbours": {"Ca": "2 N at 2.43 Å (180° apart) and 4 Bi at 3.14 Å", "Mg": "2 N at 2.22 Å (180° apart), 4 Mg at 3.14 Å, 4 Ca at 3.29 Å and 4 Bi at 3.29 Å", "Bi": "4 Ca at 3.14 Å and 8 Mg at 3.29 Å [cuboctahedron]", "N": "4 Mg at 2.22 Å and 2 Ca at 2.43 Å [NMg₄Ca₂ octahedron]"}, "lowest_mixture_of_other_formulas": [{"formula": "Mg3N2", "space_group": "Ia-3", "share_of_atoms": 0.5, "formation_energy_eV_per_atom": -0.922, "structure_is_from": "the Materials Project"}, {"formula": "Ca2MgBi2", "space_group": "Cmc2_1", "share_of_atoms": 0.5, "formation_energy_eV_per_atom": -0.9, "structure_is_from": "OQMD"}], "energy_above_that_mixture_meV_per_atom": 102}, "notes_on_the_results": {"notes": ["The states at the Fermi level are averaged over about 0.1 eV. The mesh of k-points doesn't resolve so few, so they and the Sommerfeld coefficient are only rough.", "No moments survive from a start with parallel spins.", "Any gap is under 0.05 eV, as the valence and conduction bands touch or nearly do. They are at most 0.04 eV apart.", "With spin–orbit coupling it has no gap, as the valence and conduction bands overlap by at least 0.15 eV.", "Its bands, in r²SCAN, touch or overlap only slightly, and that functional can close a real gap."]}, "run_times": {"relaxation_and_ground_state": ["The learned potential PET-MAD, first guess at the structure, which DFT may not use (5 atoms): 16 s on 4 vCPUs (AMD EPYC).", "Our DFT code, r²SCAN single point, 4 runs (5 atoms): from 6 s (320 k-points, light settings) to 14 s (896 k-points) on 4 vCPUs (AMD EPYC), summing to 35 s.", "Our DFT code, r²SCAN relaxation (5 atoms, 392 k-points, 5 steps): 22 s on 4 vCPUs (AMD EPYC).", "Our DFT code, r²SCAN single point with band energies, 2 runs (5 atoms, 490 k-points): 7 s (bands at 3 k-points) and 13 s (bands at 228 k-points) on 4 vCPUs (AMD EPYC).", "Our DFT code, r²SCAN single point with band energies (5 atoms, 490 k-points, bands at 661 k-points): 9 s on 16 vCPUs (AMD EPYC).", "Our DFT code, r²SCAN single point with density of states (5 atoms, 216 k-points, 1,728-point k-mesh for the density of states): 9 s on 4 vCPUs (AMD EPYC).", "Our DFT code, r²SCAN+SOC single point with density of states (5 atoms, 216 k-points, 1,728-point k-mesh for the density of states): 19 s on 16 vCPUs (AMD EPYC).", "Our DFT code, r²SCAN+SOC single point with band energies (5 atoms, 216 k-points, bands at 9 k-points): 12 s on 4 vCPUs (AMD EPYC).", "Our DFT code, r²SCAN+SOC single point with band energies (5 atoms, 216 k-points, with a search for the band edges over many further k-points): 10 s on 16 vCPUs (AMD EPYC).", "Together these used 18 vCPU-minutes."]}}